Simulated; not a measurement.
{"formula": "ZnNi2SbO6", "space_group": "R3", "property": "orbital make-up of the electronic states", "method": {"name": "r²SCAN+U (U = 2.4 eV on Ni), with Löwdin's projections of the states", "program": "our DFT code", "known_error": "In our tests on eleven compounds of Cr to Ni, VASP's U, which acts on other orbitals than our DFT code's, gave the d states 1 to 9 points more of the valence edge, in one made the lowest empty state another band's, and moved the d states' centre up by up to 0.4 eV and the anion's p down by up to 0.6 in the five where those were compared, while another choice of orbitals often changes a share by 10 to 60% of itself."}, "notes": ["Our DFT code projects the states on free atoms' orbitals, made orthogonal by Löwdin's method, and our own script averages over energy, so counts and shares are approximate.", "A shell's centre is the mean energy of the middle 80% of its filled states, over all its element's atoms, and its marks are the means around their 10% and 90% points. Its count includes its share of the bonds, so a formally empty shell has one too.", "What a shell has below the lowest energy that is counted, as in the 2s bands of N, O and F, is left out, so its count can be short.", "In our tests against measurement (in arXiv:1505.05245 and arXiv:2007.11150), r²SCAN put the d states of Zn and Cd 1.6 to 3.2 eV too high.", "Energies are from the Fermi level, and states are counted down to −12 eV, or −17 for Zn 3d and Sb 5s. A shell may have gaps between its marks, so its centre is a mean and needn't be a level. Weight in a distant band can pull a mark far out, and the centre too.", "The U lowers the filled states of the shell that it acts on and raises the empty ones, so these figures depend on its size.", "Densities of states are of both spins, and are converged to about 5%, except beside narrow peaks and in dips. Those at the Fermi level are averaged over about 0.1 eV, so beside a steep edge they take in its tail.", "The rest of the states lies in shells that aren't named, such as most elements' outer s, or in no orbital, as between the atoms. Most metals' empty p shells aren't projected on, so their neighbours' counts and shares take in part of that weight.", "These states are calculated without spin–orbit coupling, which would split Sb 5p.", "The remaining notes are on the crystal's structure and ground state.", "r²SCAN+U can choose the wrong magnetic order, or give one to a crystal that really has none."], "caution": "The crystal's structure or ground state is in some doubt; see the notes after the results.", "values": {"filled_shells": {"Zn 3d": {"electrons_per_atom": 9.9, "centre_eV": -4.93, "lower_mark_eV": -6.1, "upper_mark_eV": -2.9}, "Ni 3d": {"electrons_per_atom": 8.1, "centre_eV": -3.52, "lower_mark_eV": -6.1, "upper_mark_eV": -1.6}, "Sb 5s": {"electrons_per_atom": 0.7, "centre_eV": -8.76, "lower_mark_eV": -9.3, "upper_mark_eV": -4.5}, "Sb 5p": {"electrons_per_atom": 1.0, "centre_eV": -5.6, "lower_mark_eV": -7.0, "upper_mark_eV": -2.7}, "O 2p": {"electrons_per_atom": 5.1, "centre_eV": -3.67, "lower_mark_eV": -6.7, "upper_mark_eV": -1.3}}, "states_at_the_fermi_level_per_eV_per_atom": 0.031, "mean_states_per_eV_per_atom_in_ranges_from_the_fermi_level": {"−1.5 to 0 eV": 0.43, "−0.3 to 0 eV": 0.053, "0 to 0.3 eV": 0.18, "0 to 1.5 eV": 0.067}, "shares_at_the_fermi_level_percent": {"O 2p": 64, "Ni 3d": 32, "Zn 3d": 1, "Sb 5p": 1, "the rest": 3}, "states_at_the_fermi_level_per_eV_per_atom_of_its_element": {"Zn 3d": 0.002, "Ni 3d": 0.049, "Sb 5s": 0.0, "Sb 5p": 0.002, "O 2p": 0.033}}, "structure": {"cell": {"a": 5.093, "c": 13.876}, "sites": [["Zn", "3a", 0, 0, 0], ["Ni", "3a", 0, 0, 0.2093], ["Ni", "3a", 0, 0, 0.7196], ["Sb", "3a", 0, 0, 0.5176], ["O", "9b", 0.0059, 0.3089, 0.1194], ["O", "9b", 0.0427, 0.6869, 0.2799]], "relaxed_in": "r²SCAN+U (U = 2.4 eV on Ni)", "starting_structure": "a calculated one from the Alexandria database"}, "ground_state": {"method": "r²SCAN+U", "program": "our DFT code", "energy_above_hull_meV_per_atom": 63, "magnetic_order": "ferromagnetic", "kind_of_order_is_decided_in_this_method": false}, "notes_on_the_results": {"notes": ["Within 1.5 eV of the Fermi level the density of states, per eV and atom and averaged over about 0.1 eV, is highest (1.01) at −1.20 eV. Within 1.5 eV of the Fermi level it is lowest (0.000) at +1.45 eV.", "The remaining notes are on the crystal's structure and ground state.", "The magnetic order is undecided, since the lowest states are too close to rank with confidence.", "A distortion to a lower symmetry strains the crystal by up to 2.3% and shifts atoms by up to 0.07 Å, which is averaged out in the structure that is given.", "The electrons with a U may settle in several states, and this is the lowest that a search found in this cell.", "The crystal comes out as a metal with its U, which suits insulators: a U favours moments, and an order of charges or orbitals that would open a gap can be missed."]}, "run_times": {"this_property": ["Our DFT code, r²SCAN+U single point with density of states (20 atoms, 245 k-points, 1,404-point k-mesh for the density of states, spin-polarised): 10 min on 16 vCPUs (AMD EPYC)."]}}